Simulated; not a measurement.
{"guest": "Br", "face": "Ti(0001)", "about": "Br in place of Ti, from the face inwards. That bears on whether it gathers at the face of a growing film of Ti, or is buried in it.", "method": "Plane-wave PAW DFT in VASP 6.6.1, with its usual datasets at 450 eV. rev-vdW-DF2 made the structures, from the proposals of the learned potential PET-MAD. RPBE, BEEF-vdW and r²SCAN+rVV10 are single points on those, with all lengths scaled to each one's own lattice. The face is an ideal one, in a small cell with no other defect, and energies are electronic unless they say otherwise. The slab is Ti42, 11.5 Å thick with its lowest 14 atoms held, in a cell of 0.51 nm² by 25 Å. Its k-mesh is 3×3 for structures and 5×5 for energies, which are extrapolated from a Gaussian smearing of 0.2 eV, and have a dipole correction. The slab's runs have no spin, and each state was tested for a magnet from one start in rev-vdW-DF2. Against rev-vdW-DF2's, lengths are +1.8% in RPBE, +0.7% in BEEF-vdW, +0.6% in r²SCAN+rVV10. The guest is counted from HBr less ½ H2, in the gas, and the atom that it replaces from solid Ti.", "search": "One Ti atom was replaced in each of 3 of its planes. At each site, PET-MAD relaxed 32 starts up to 1.5 Å off the site, and DFT the lowest one or two that stayed within 2.4 Å of it and left the other atoms on theirs. Any structure in which whole planes of the film had slid was set aside, even if lower, since these values are for the unfaulted film. The guest may be lower between the atoms, on top of the face, or where a neighbour has filled the site, none of which is sought here, and nor is any barrier.", "known_errors": ["Our check against measurements, mostly quoted ones, had only lone atoms in pure metals, with no halogen and only two on a lattice site. It added the interstitials' zero-point energies. For the deepest H's energy against the enthalpy of solution in the bulk, in 14 cases (H), rev-vdW-DF2 was off by a mean 0.11 eV (24% of their mean size), and by 21% in the changes between them, which met our mark. The first figure is 42% in RPBE, 52% in BEEF-vdW and 23% in r²SCAN+rVV10. For the face's state against the deepest, beside the enthalpy of segregation, in 15 cases (C, S, Si and H), rev-vdW-DF2 was off by a mean 0.29 eV (23% of their mean size), and by 56% in the changes between them, which missed our mark. The first figure is 25% in RPBE, 25% in BEEF-vdW and 30% in r²SCAN+rVV10. Those on a lattice site were off by 0.70 eV (50%) and 0.75 eV (79%), against measurements that we had marked beforehand as weak.", "In random samples, the differences between a case's states and tops moved by a mean 0.01 eV (1% of their mean size) and at most 0.10 eV, in 174 cases, with two more k-points each way in rev-vdW-DF2. Lone atoms' formation energies then moved by a mean 0.01 eV (1% of their mean size) and at most 0.14 eV, in 171 cases. The Bader charges' grid wasn't tested.", "Our DFT code, a second code with its own datasets, differed on the energies between states and tops by a mean 0.02 eV (1% of their mean size) and at most 0.14 eV, in 122 cases, and in r²SCAN+rVV10 by a mean 0.02 eV (1% of their mean size) and at most 0.15 eV, in 122 cases. It didn't repeat the formation energies.", "On lattice sites, a larger slab moved those differences in rev-vdW-DF2 by a mean 0.11 eV (13% of their mean size) and at most 0.53 eV, in 18 cases, and the formation energies by a mean 0.09 eV (5% of their mean size) and at most 0.59 eV, in 20 cases.", "Between the atoms, a larger slab moved those differences in rev-vdW-DF2 by a mean 0.08 eV (4% of their mean size) and at most 0.37 eV, in 9 cases, and the formation energies by a mean 0.05 eV (4% of their mean size) and at most 0.20 eV, in 9 cases.", "With three times the starts, on the same potential, 1 of 119 states and 1 of 15 tops were new or over 0.05 eV lower."], "sites": [{"site_under_the_outermost_atoms_Å": 0.0, "the_guest_lies": "beside or over the vacancy, rather than in it", "formation_energy_eV": {"rev-vdW-DF2": -2.07, "RPBE": -1.69, "BEEF-vdW": -2.01, "r²SCAN+rVV10": -2.25, "range": "0.56 eV, 28% of their mean size", "signs": "agree"}, "energy_over_that_at_4.5_Å_eV": {"rev-vdW-DF2": -2.71, "RPBE": -3.14, "BEEF-vdW": -3.1, "r²SCAN+rVV10": -3.24, "range": "0.53 eV, 17% of their mean size", "signs": "agree"}, "in_rev-vdW-DF2": {"move_off_the_site_Å": 2.31, "height_over_the_clean_face's_outermost_atoms_Å": 1.84, "nearest_neighbours_Å": {"Ti": [2.61, 2.62]}, "bader_charge_e": -0.71, "largest_move_of_a_film_atom_Å": 0.14, "it_and_its_neighbours_Å": "Br 0.00 0.00 1.84; Ti 0.91 -1.60 -0.01; Ti 1.43 1.32 0.08"}}, {"site_under_the_outermost_atoms_Å": 2.2, "the_guest_lies": "in the site", "formation_energy_eV": {"rev-vdW-DF2": 0.91, "RPBE": 1.8, "BEEF-vdW": 1.43, "r²SCAN+rVV10": 1.1, "range": "0.89 eV, 68% of their mean size", "signs": "agree"}, "energy_over_that_at_4.5_Å_eV": {"rev-vdW-DF2": 0.27, "RPBE": 0.35, "BEEF-vdW": 0.34, "r²SCAN+rVV10": 0.11, "range": "0.24 eV, 90% of their mean size", "signs": "agree"}, "in_rev-vdW-DF2": {"move_off_the_site_Å": 0.45, "height_over_the_clean_face's_outermost_atoms_Å": -2.46, "nearest_neighbours_Å": {"Ti": [2.58, 2.59, 2.64, 2.69, 2.7, 2.71, 2.71, 2.73, 2.84]}, "bader_charge_e": -1.17, "largest_move_of_a_film_atom_Å": 0.65, "it_and_its_neighbours_Å": "Br 0.00 0.00 -2.46; Ti 0.31 -1.68 -0.53; Ti -2.13 1.36 -1.89; Ti 0.60 2.56 -2.28; Ti -1.62 0.01 -4.61; Ti 0.76 0.96 -0.05; Ti 0.61 -1.87 -4.32; Ti 2.67 0.37 -2.17; Ti 1.28 0.99 -4.65; Ti -2.48 -1.37 -2.17"}}, {"site_under_the_outermost_atoms_Å": 4.5, "the_guest_lies": "in the site", "formation_energy_eV": {"rev-vdW-DF2": 0.64, "RPBE": 1.45, "BEEF-vdW": 1.09, "r²SCAN+rVV10": 0.99, "range": "0.81 eV, 78% of their mean size", "signs": "agree"}, "in_rev-vdW-DF2": {"move_off_the_site_Å": 0.09, "height_over_the_clean_face's_outermost_atoms_Å": -4.44, "nearest_neighbours_Å": {"Ti": [2.9, 2.9, 2.91, 2.95, 2.95, 2.95, 2.96, 2.97, 2.97, 2.98, 2.98, 2.99]}, "bader_charge_e": -1.05, "largest_move_of_a_film_atom_Å": 0.11, "it_and_its_neighbours_Å": "Br 0.00 0.00 -4.44; Ti -1.12 -1.29 -2.09; Ti 1.68 -0.34 -2.09; Ti -0.55 1.62 -2.09; Ti -0.57 1.61 -6.85; Ti 1.68 -0.32 -6.84; Ti -1.11 -1.30 -6.84; Ti -2.26 1.91 -4.49; Ti 0.62 2.90 -4.52; Ti 2.80 1.00 -4.50; Ti -2.83 -0.93 -4.53; Ti -0.53 -2.93 -4.50; Ti 2.22 -2.00 -4.53"}}], "doubts": ["Some of these results are doubtful; see the notes after them."], "notes_on_the_results": {"doubts": ["The clean slab is 0.02 eV lower with spin in rev-vdW-DF2, with a moment of 5.1 μB. Every method's energy includes that gain, and the structure wasn't relaxed with it.", "The state at 0.0 Å isn't the lowest that was found. A structure with the guest over 2.4 Å from the site lies 0.18 eV lower, in rev-vdW-DF2 on the structures' mesh, and such structures weren't sought for themselves."]}, "run_times": ["rev-vdW-DF2 single points on a crystal at several volumes in VASP (2 atoms): 539 s on 16 vCPUs (AMD EPYC).", "RPBE single points on a crystal at several volumes in VASP (2 atoms): 63 s on 16 vCPUs (AMD EPYC).", "BEEF-vdW single points on a crystal at several volumes in VASP (2 atoms): 542 s on 16 vCPUs (AMD EPYC).", "r²SCAN+rVV10 single points on a crystal at several volumes in VASP (2 atoms): 160 s on 16 vCPUs (AMD EPYC).", "a search with the learned potential PET-MAD, 4 runs (42 atoms): 29 to 59 s each on 16 vCPUs (AMD EPYC).", "rev-vdW-DF2 relaxation of a slab in VASP, with the learned potential PET-MAD choosing the steps, 8 runs (42 atoms): 979 to 2,828 s each on 16 vCPUs (AMD EPYC, Intel Xeon).", "rev-vdW-DF2 single point on a slab in VASP, with Bader's charges by critic2, 5 runs (42 atoms): 1,163 to 3,262 s each on 16 vCPUs (AMD EPYC).", "RPBE, BEEF-vdW and r²SCAN+rVV10 single points on a slab in VASP, 4 runs (42 atoms): 4,639 to 7,223 s each on 16 vCPUs (AMD EPYC, Intel Xeon).", "rev-vdW-DF2 test for spin in VASP, 4 runs (42 atoms): 9,726 to 13,553 s each on 16 vCPUs (AMD EPYC, Intel Xeon).", "rev-vdW-DF2 relaxation of a molecule, and its single points in four functionals, in VASP, 2 runs (2 atoms): 132 to 145 s each on 16 vCPUs (AMD EPYC)."]}